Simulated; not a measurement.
{"series": "Crystals in I4/mmm with 2 Co, 2 Si and 1 X in the primitive cell: Hall coefficients", "what_changes": "the element X, and at times its site or the structure's type", "about": "These values are gathered from the members' own records, and the series may have further members that aren't given here. A pair of members is compared in the methods that have both. The methods disagree on it if two put it in opposite orders, each by more than any stated margin, and it's otherwise too close to tell if one is within that margin. Signs are counted likewise. A percentage is null where the mean size is within the margin. Agreement between methods doesn't show that they're right.", "quantities": [{"quantity": "the mean weak-field Hall coefficient at 295 K, for equal mean free paths, in 1e-10 m³/C", "methods_and_checks": ["Plane-wave PAW DFT, on perfect crystals at zero pressure, some of which may really be disordered, or stable only at another pressure or temperature. The main method is r²SCAN. Every method takes the main one's 0 K lattice. The transport is semiclassical, and the scattering isn't calculated: all states are assumed to have equal paths. The mean is a third of the Hall tensor's trace, and is negative for electrons. Our Hall coefficients missed their lab check, which was fixed beforehand for equal paths. In 15 nonmagnetic compounds at room temperature, two of them silicides and none an aluminide, the main method's differed from the measured ones by a median 59%, with one sign wrong, and 5 of 14 elements' signs were wrong too. For equal times the compounds' differed by 57%, with no sign wrong. With the phonons' own scattering they differed by 39%, with no sign wrong, in the 14 that gave a value. Most of the measurements are of films or were read off figures, and three doubtful ones were left out. Other studies of three of our worst misses, which we looked for only afterwards, differ from those used by up to tenfold and lie nearer to ours, so these figures may overstate our errors up to twofold."], "members": [{"member": "CaCo2Si2 (I4/mmm)", "note": "In HSE06 the program warned of a possible lower state, with a gap or unpaired spins, though true metals can get that warning too. None was searched for. In r²SCAN its bands' parts of the mean Hall coefficient for equal paths nearly cancel, so unequal scattering could change even its sign.", "r²SCAN": 0.273, "PBEsol": -0.616, "LAK": 0.512, "HSE06": 0.386}, {"member": "ScCo2Si2 (I4/mmm)", "note": "In HSE06 the program warned of a possible lower state, with a gap or unpaired spins, though true metals can get that warning too. None was searched for. For a field along at least one axis, the Hall coefficient's sign depends on the scattering.", "r²SCAN": 2.37, "PBEsol": 1.96, "LAK": 2.31, "HSE06": 2.36}, {"member": "SrCo2Si2 (I4/mmm)", "note": "In HSE06 the program warned of a possible lower state, with a gap or unpaired spins, though true metals can get that warning too. None was searched for. The mean Hall coefficient's sign depends on the scattering: r²SCAN's for equal paths is the opposite of that for equal times, and so may be wrong. In r²SCAN its bands' parts of the mean Hall coefficient for equal paths nearly cancel, so unequal scattering could change even its sign.", "r²SCAN": -0.584, "PBEsol": -0.481, "LAK": 0.835, "HSE06": 1.11, "r²SCAN with spin–orbit coupling": -0.543}, {"member": "YCo2Si2 (I4/mmm)", "note": "For a field along at least one axis, the Hall coefficient's sign depends on the scattering.", "r²SCAN": 1.17, "PBEsol": 1.07, "LAK": 2.54, "HSE06": 2.64, "r²SCAN with spin–orbit coupling": 1.17}, {"member": "ZrCo2Si2 (I4/mmm)", "note": "In HSE06 the program warned of a possible lower state, with a gap or unpaired spins, though true metals can get that warning too. None was searched for. In r²SCAN its bands' parts of the mean Hall coefficient for equal paths nearly cancel, so unequal scattering could change even its sign.", "r²SCAN": 0.251, "PBEsol": 0.2, "LAK": 0.249, "HSE06": 0.23, "r²SCAN with spin–orbit coupling": 0.269}, {"member": "HfCo2Si2 (I4/mmm)", "note": "In HSE06 the program warned of a possible lower state, with a gap or unpaired spins, though true metals can get that warning too. None was searched for. For a field along at least one axis, the Hall coefficient's sign depends on the scattering. In r²SCAN its bands' parts of the mean Hall coefficient for equal paths nearly cancel, so unequal scattering could change even its sign.", "r²SCAN": 0.233, "PBEsol": 0.154, "LAK": 0.209, "HSE06": 0.206, "r²SCAN with spin–orbit coupling": 0.264}], "agreement": {"margin": 0.05, "all methods": {"on_each_member's_sign": {"agree": 4, "disagree": 2}, "on_each_pair's_order": {"agree": 8, "disagree": 6, "too_close_to_tell": 1}}, "PBEsol against r²SCAN": {"on_each_member's_sign": {"agree": 5, "disagree": 1}, "on_each_pair's_order": {"agree": 11, "disagree": 1, "too_close_to_tell": 3}, "mean_difference": -0.238, "mean_absolute_difference_as_percent_of_the_mean_size": 33.4, "mean_absolute_difference_in_changes_between_members_as_percent_of_their_mean_size": 34.4}, "LAK against r²SCAN": {"on_each_member's_sign": {"agree": 5, "disagree": 1}, "on_each_pair's_order": {"agree": 8, "disagree": 4, "too_close_to_tell": 3}, "mean_difference": 0.49, "mean_absolute_difference_as_percent_of_the_mean_size": 63.8, "mean_absolute_difference_in_changes_between_members_as_percent_of_their_mean_size": 67.1}, "HSE06 against r²SCAN": {"on_each_member's_sign": {"agree": 5, "disagree": 1}, "on_each_pair's_order": {"agree": 8, "disagree": 4, "too_close_to_tell": 3}, "mean_difference": 0.536, "mean_absolute_difference_as_percent_of_the_mean_size": 68.3, "mean_absolute_difference_in_changes_between_members_as_percent_of_their_mean_size": 75.0}, "r²SCAN with spin–orbit coupling against r²SCAN": {"on_each_member's_sign": {"agree": 4, "disagree": 0}, "on_each_pair's_order": {"agree": 5, "disagree": 0, "too_close_to_tell": 1}, "mean_difference": 0.0225, "mean_absolute_difference_as_percent_of_the_mean_size": 4.0, "mean_absolute_difference_in_changes_between_members_as_percent_of_their_mean_size": 2.6}}}, {"quantity": "the mean weak-field Hall coefficient at 295 K, for equal relaxation times, in 1e-10 m³/C", "methods_and_checks": ["Plane-wave PAW DFT, on perfect crystals at zero pressure, some of which may really be disordered, or stable only at another pressure or temperature. The main method is r²SCAN. Every method takes the main one's 0 K lattice. The transport is semiclassical, and the scattering isn't calculated: all states are assumed to have equal times. The mean is a third of the Hall tensor's trace, and is negative for electrons. Our Hall coefficients missed their lab check, which was fixed beforehand for equal paths. In 15 nonmagnetic compounds at room temperature, two of them silicides and none an aluminide, the main method's differed from the measured ones by a median 59%, with one sign wrong, and 5 of 14 elements' signs were wrong too. For equal times the compounds' differed by 57%, with no sign wrong. With the phonons' own scattering they differed by 39%, with no sign wrong, in the 14 that gave a value. Most of the measurements are of films or were read off figures, and three doubtful ones were left out. Other studies of three of our worst misses, which we looked for only afterwards, differ from those used by up to tenfold and lie nearer to ours, so these figures may overstate our errors up to twofold."], "members": [{"member": "CaCo2Si2 (I4/mmm)", "note": "In HSE06 the program warned of a possible lower state, with a gap or unpaired spins, though true metals can get that warning too. None was searched for. In r²SCAN its bands' parts of the mean Hall coefficient for equal paths nearly cancel, so unequal scattering could change even its sign.", "r²SCAN": 1.82, "PBEsol": 1.49, "LAK": 1.68, "HSE06": 1.5}, {"member": "ScCo2Si2 (I4/mmm)", "note": "In HSE06 the program warned of a possible lower state, with a gap or unpaired spins, though true metals can get that warning too. None was searched for. For a field along at least one axis, the Hall coefficient's sign depends on the scattering.", "r²SCAN": 4.74, "PBEsol": 5.1, "LAK": 4.13, "HSE06": 3.54}, {"member": "SrCo2Si2 (I4/mmm)", "note": "In HSE06 the program warned of a possible lower state, with a gap or unpaired spins, though true metals can get that warning too. None was searched for. The mean Hall coefficient's sign depends on the scattering: r²SCAN's for equal paths is the opposite of that for equal times, and so may be wrong. In r²SCAN its bands' parts of the mean Hall coefficient for equal paths nearly cancel, so unequal scattering could change even its sign.", "r²SCAN": 1.91, "PBEsol": 1.98, "LAK": 2.68, "HSE06": 3.07, "r²SCAN with spin–orbit coupling": 1.97}, {"member": "YCo2Si2 (I4/mmm)", "note": "For a field along at least one axis, the Hall coefficient's sign depends on the scattering.", "r²SCAN": 4.58, "PBEsol": 4.32, "LAK": 4.33, "HSE06": 3.57, "r²SCAN with spin–orbit coupling": 4.57}, {"member": "ZrCo2Si2 (I4/mmm)", "note": "In HSE06 the program warned of a possible lower state, with a gap or unpaired spins, though true metals can get that warning too. None was searched for. In r²SCAN its bands' parts of the mean Hall coefficient for equal paths nearly cancel, so unequal scattering could change even its sign.", "r²SCAN": 1.47, "PBEsol": 1.6, "LAK": 1.39, "HSE06": 1.19, "r²SCAN with spin–orbit coupling": 1.4}, {"member": "HfCo2Si2 (I4/mmm)", "note": "In HSE06 the program warned of a possible lower state, with a gap or unpaired spins, though true metals can get that warning too. None was searched for. For a field along at least one axis, the Hall coefficient's sign depends on the scattering. In r²SCAN its bands' parts of the mean Hall coefficient for equal paths nearly cancel, so unequal scattering could change even its sign.", "r²SCAN": 1.47, "PBEsol": 1.52, "LAK": 1.38, "HSE06": 1.1, "r²SCAN with spin–orbit coupling": 1.36}], "agreement": {"margin": 0.05, "all methods": {"on_each_member's_sign": {"agree": 6, "disagree": 0}, "on_each_pair's_order": {"agree": 11, "disagree": 2, "too_close_to_tell": 2}}, "PBEsol against r²SCAN": {"on_each_member's_sign": {"agree": 6, "disagree": 0}, "on_each_pair's_order": {"agree": 12, "disagree": 1, "too_close_to_tell": 2}, "mean_difference": 0.00333, "mean_absolute_difference_as_percent_of_the_mean_size": 7.5, "mean_absolute_difference_in_changes_between_members_as_percent_of_their_mean_size": 18.0}, "LAK against r²SCAN": {"on_each_member's_sign": {"agree": 6, "disagree": 0}, "on_each_pair's_order": {"agree": 13, "disagree": 1, "too_close_to_tell": 1}, "mean_difference": -0.0667, "mean_absolute_difference_as_percent_of_the_mean_size": 12.1, "mean_absolute_difference_in_changes_between_members_as_percent_of_their_mean_size": 28.9}, "HSE06 against r²SCAN": {"on_each_member's_sign": {"agree": 6, "disagree": 0}, "on_each_pair's_order": {"agree": 13, "disagree": 0, "too_close_to_tell": 2}, "mean_difference": -0.337, "mean_absolute_difference_as_percent_of_the_mean_size": 27.1, "mean_absolute_difference_in_changes_between_members_as_percent_of_their_mean_size": 54.5}, "r²SCAN with spin–orbit coupling against r²SCAN": {"on_each_member's_sign": {"agree": 4, "disagree": 0}, "on_each_pair's_order": {"agree": 5, "disagree": 0, "too_close_to_tell": 1}, "mean_difference": -0.0325, "mean_absolute_difference_as_percent_of_the_mean_size": 2.7, "mean_absolute_difference_in_changes_between_members_as_percent_of_their_mean_size": 5.8}}}, {"quantity": "the transverse magnetoresistance at 295 K, in 10 T and for a path of 10 nm, in %", "methods_and_checks": ["Plane-wave PAW DFT, on perfect crystals at zero pressure, some of which may really be disordered, or stable only at another pressure or temperature. The main method is r²SCAN. Every method takes the main one's 0 K lattice. The transport is semiclassical, and the scattering isn't calculated: all states are assumed to have equal paths. It's a mean over three axes at right angles, and has no lab check."], "members": [{"member": "CaCo2Si2 (I4/mmm)", "note": "In HSE06 the program warned of a possible lower state, with a gap or unpaired spins, though true metals can get that warning too. None was searched for.", "r²SCAN": 0.41, "PBEsol": 0.59, "LAK": 0.33, "HSE06": 0.32}, {"member": "ScCo2Si2 (I4/mmm)", "note": "In HSE06 the program warned of a possible lower state, with a gap or unpaired spins, though true metals can get that warning too. None was searched for.", "r²SCAN": 0.36, "PBEsol": 0.54, "LAK": 0.3, "HSE06": 0.25}, {"member": "SrCo2Si2 (I4/mmm)", "note": "In HSE06 the program warned of a possible lower state, with a gap or unpaired spins, though true metals can get that warning too. None was searched for.", "r²SCAN": 0.51, "PBEsol": 0.6, "LAK": 0.29, "HSE06": 0.21, "r²SCAN with spin–orbit coupling": 0.46}, {"member": "YCo2Si2 (I4/mmm)", "r²SCAN": 0.56, "PBEsol": 0.6, "LAK": 0.31, "HSE06": 0.26, "r²SCAN with spin–orbit coupling": 0.54}, {"member": "ZrCo2Si2 (I4/mmm)", "note": "In HSE06 the program warned of a possible lower state, with a gap or unpaired spins, though true metals can get that warning too. None was searched for.", "r²SCAN": 0.83, "PBEsol": 0.88, "LAK": 0.82, "HSE06": 0.78, "r²SCAN with spin–orbit coupling": 0.76}, {"member": "HfCo2Si2 (I4/mmm)", "note": "In HSE06 the program warned of a possible lower state, with a gap or unpaired spins, though true metals can get that warning too. None was searched for.", "r²SCAN": 0.83, "PBEsol": 0.91, "LAK": 0.82, "HSE06": 0.79, "r²SCAN with spin–orbit coupling": 0.73}], "agreement": {"margin": 0.01, "all methods": {"on_each_member's_sign": {"agree": 6, "disagree": 0}, "on_each_pair's_order": {"agree": 9, "disagree": 4, "too_close_to_tell": 2}}, "PBEsol against r²SCAN": {"on_each_member's_sign": {"agree": 6, "disagree": 0}, "on_each_pair's_order": {"agree": 11, "disagree": 0, "too_close_to_tell": 4}, "mean_difference": 0.103, "mean_absolute_difference_as_percent_of_the_mean_size": 17.7, "mean_absolute_difference_in_changes_between_members_as_percent_of_their_mean_size": 30.1}, "LAK against r²SCAN": {"on_each_member's_sign": {"agree": 6, "disagree": 0}, "on_each_pair's_order": {"agree": 10, "disagree": 2, "too_close_to_tell": 3}, "mean_difference": -0.105, "mean_absolute_difference_as_percent_of_the_mean_size": 18.0, "mean_absolute_difference_in_changes_between_members_as_percent_of_their_mean_size": 50.5}, "HSE06 against r²SCAN": {"on_each_member's_sign": {"agree": 6, "disagree": 0}, "on_each_pair's_order": {"agree": 10, "disagree": 3, "too_close_to_tell": 2}, "mean_difference": -0.148, "mean_absolute_difference_as_percent_of_the_mean_size": 25.4, "mean_absolute_difference_in_changes_between_members_as_percent_of_their_mean_size": 56.6}, "r²SCAN with spin–orbit coupling against r²SCAN": {"on_each_member's_sign": {"agree": 4, "disagree": 0}, "on_each_pair's_order": {"agree": 5, "disagree": 0, "too_close_to_tell": 1}, "mean_difference": -0.06, "mean_absolute_difference_as_percent_of_the_mean_size": 8.8, "mean_absolute_difference_in_changes_between_members_as_percent_of_their_mean_size": 21.1}}}, {"quantity": "the mean weak-field Hall coefficient at 295 K, for the phonons' own scattering, in 1e-10 m³/C", "methods_and_checks": ["Plane-wave PAW DFT, on perfect crystals at zero pressure, some of which may really be disordered, or stable only at another pressure or temperature. The main method is r²SCAN. The linearised Boltzmann equation was solved at 295 K, at each functional's own 0 K lattice and without spin–orbit coupling, with harmonic phonons and their couplings from density-functional perturbation theory. It leaves out thermal expansion, anharmonicity, defects and all other scattering. The mean is a third of the Hall tensor's trace, and is negative for electrons. Our Hall coefficients missed their lab check, which was fixed beforehand for equal paths. In 15 nonmagnetic compounds at room temperature, two of them silicides and none an aluminide, the main method's differed from the measured ones by a median 59%, with one sign wrong, and 5 of 14 elements' signs were wrong too. For equal times the compounds' differed by 57%, with no sign wrong. With the phonons' own scattering they differed by 39%, with no sign wrong, in the 14 that gave a value. Most of the measurements are of films or were read off figures, and three doubtful ones were left out. Other studies of three of our worst misses, which we looked for only afterwards, differ from those used by up to tenfold and lie nearer to ours, so these figures may overstate our errors up to twofold."], "members": [{"member": "ScCo2Si2 (I4/mmm)", "note": "In HSE06 the program warned of a possible lower state, with a gap or unpaired spins, though true metals can get that warning too. None was searched for.", "r²SCAN": 4.13}, {"member": "ZrCo2Si2 (I4/mmm)", "note": "In HSE06 the program warned of a possible lower state, with a gap or unpaired spins, though true metals can get that warning too. None was searched for.", "r²SCAN": 1.83}, {"member": "HfCo2Si2 (I4/mmm)", "note": "In HSE06 the program warned of a possible lower state, with a gap or unpaired spins, though true metals can get that warning too. None was searched for.", "r²SCAN": 1.97}]}]}